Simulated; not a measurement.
{"formula": "PdCuSn2", "space_group": "P2_1/m", "property": "plasma frequency and Fermi velocity", "method": {"name": "r²SCAN", "program": "The DFT code and BoltzTraP2 26.3.1", "known_error": "In our tests on 28 metals, its plasma frequencies missed the measured ones by 13% in the median and were mostly too high, most of all in the magnets Fe and FeSn, at 1.7 and 2.6 times the measured."}, "notes": ["BoltzTraP2 interpolated the bands from 2832 irreducible k-points. The sums over the Fermi surface are at 300 K, without spin–orbit coupling. The plasma frequency is Drude's, unscreened. All electrons are taken to have one mean free path λ, which isn't calculated. Correlations that make electrons heavier are left out."], "caution": "The crystal's structure or ground state is in some doubt; see the notes after the results.", "structure": {"cell": {"a": 5.259, "b": 4.15, "c": 7.307, "beta": 110.63}, "sites": [["Pd", "2e", 0.1502, 0.25, 0.2883], ["Cu", "2e", 0.1804, 0.25, 0.7947], ["Sn", "2e", 0.7136, 0.25, 0.4319], ["Sn", "2e", 0.7216, 0.25, 0.9246]], "relaxed_in": "r²SCAN", "starting_structure": "a calculated one from the Alexandria database"}, "values": {"plasma_frequency_eV": 6.23, "rms_fermi_velocity_1e5_m_per_s": 9.28, "resistivity_times_mean_free_path_1e-16_ohm_m2": 12.3, "lowest_plasma_frequency_eV": 5.17, "highest_plasma_frequency_eV": 6.91, "resistivity_times_mean_free_path_along_best_axis_1e-16_ohm_m2": 10.4, "resistivity_times_mean_free_path_along_worst_axis_1e-16_ohm_m2": 17.1}, "ground_state": {"method": "r²SCAN", "program": "dft", "energy_above_hull_meV_per_atom": 75, "magnetic_order": "none"}, "notes_on_the_results": {"notes": ["The plasma frequency is 6.91 eV along b, 6.48 at 9° from c and 5.17 at 9° from the normal to the bc plane, with a root mean square of 6.23. On their own k-mesh, these sums have 0.32 states per eV and atom at the Fermi level.", "The resistivity times λ is 10.4 × 10⁻¹⁶ Ω m² along b, 11.2 at 7° from c and 17.1 at 7° from the normal to the bc plane, with a harmonic mean of 12.3.", "The remaining notes are on the crystal's structure and ground state.", "Another structure of this formula, one built by analogy with a form of PdAuSn₂, in space group P-3m1, lies 67 meV per atom below the crystal."]}, "run_times": {"this_property": ["r²SCAN single point with band energies, 9 runs (8 atoms, 288 k-points): from 8 s (bands at 144 k-points) to 43 s (bands at 944 k-points) on 16 vCPUs, summing to 2.7 min.", "BoltzTraP2, band interpolation and Boltzmann transport, 4 runs (8 atoms, 6 bands): from 9 s (144 irreducible k-points) to 48 s (2,832 irreducible k-points) on 4 vCPUs (AMD EPYC), summing to 82 s.", "Together these used 49 vCPU-minutes."]}}